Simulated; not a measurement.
{"step": "Ru(CH3)F4* + H* → RuF4* + CH4*", "face": "RuAl(100)", "about": "Part of a network of reactions for the thermal atomic layer deposition of RuAl on itself. The slab was cut from the crystal at rev-vdW-DF2's lattice (a = 2.993 Å), and is 8.8 Å thick, with its lowest 57% of atoms held and Al outermost. In rev-vdW-DF2 it had the lowest surface energy of 8 endings of 5 low-index faces that aren't polar, each in its smallest cell, at chemical potentials midway between those of the film's equilibria with its two neighbouring solids. In rev-vdW-DF2's tests of this slab with Cl, CO and an adatom, a finer k-mesh than the energies' moved an energy of adsorption by up to 0.02 eV (0.9%), a wider cell (where the site was the same) by 0.02 eV (0.9%), and more held layers by 0.02 eV (1.2%), where the percentages are of those energies' mean size.", "method": "Plane-wave PAW DFT in our DFT code. rev-vdW-DF2 made the structures and vibrations, from starts that learned potentials proposed, and r²SCAN+rVV10, optB88-vdW and RPBE are single points on those structures. optB88-vdW is close kin to rev-vdW-DF2, so their agreement shows little, and RPBE has no dispersion, so it binds large fragments too weakly. A star marks what is adsorbed. Each fragment is alone in its cell on a clean face, where a film that grows is crowded and rough. Energies are electronic, with no zero-point energy unless they say so. The slab is Al48Ru36, with its lowest 48 atoms held, in a cell of 1.07 nm² by 25 Å, with a dipole correction. Its k-mesh is 2×2 shifted for structures and 3×3 for energies, which are extrapolated from a Gaussian smearing of 0.2 eV. Each energy had a search for lower electronic states. rev-vdW-DF2's also tested for a magnet, and the other methods have spin only where it found one. Wavenumbers are with the slab held still, so by the reduced mass the stretch of a bond to one of its atoms is too low, by up to about half where that atom is much the lighter. Reactants and products are each at their lowest found, and apart, from runs that aren't among those timed here. Atoms count as bonded within 1.22 times the sum of their covalent radii plus 0.1 Å, and hollows of different stacking aren't told apart.", "search": "The learned potential PET-MAD began 36 scans and 80 guesses with the bonds half made, and refined the lowest, which it also tried at 24 other places. Another learned potential climbed from 32 copies of the lowest tops. DFT tried 1 of the lowest paths, and a lower one may exist. Moves between sites and conformers are taken to be faster than the step. One calculator jumped between all these structures, which is the likely cause of any warning on its trajectory's energy.", "known_errors": ["Against 15 barriers of small molecules on Ru, Rh, Ir and NiAl, derived from measurements (three are those of functionals that match molecular beams, one of them RPBE), the mean absolute error was 0.41 eV (46% of the mean size) in rev-vdW-DF2, 0.50 (55%) in r²SCAN+rVV10, 0.35 (39%) in optB88-vdW and 0.16 (18%) in RPBE. On average rev-vdW-DF2 put the 7 from the gas 0.56 eV (77%) too low, the 5 splittings on the surface 0.29 eV (31%) too low and the 3 recombinations 0.28 eV (22%) too high. In rev-vdW-DF2, 29 differences between them of over 0.2 eV (0.87 on average) were 58% off, and 86% had the right sign. So rev-vdW-DF2 missed our pass mark (0.2 eV and 25%, with differences under 50% off and 85% right in sign). RPBE met it. Trends between faces are barely tested. No measured case had a halogen, a precursor or a large ligand, or was on Mo or a silicide.", "In all 26 whole reactions that were checked against tabulated enthalpies (of metal halides, carbonyls and RuO₄), all four methods put the way from the gaseous precursor to the film too far uphill, by a mean 1.6 to 1.9 eV a molecule (47% to 57% of the mean size). Their spread doesn't show this error, and how it's shared among the steps is unknown.", "A random 162 steps were searched again on PET-MAD alone, about three times as hard and from another seed. In rev-vdW-DF2 its top was over 0.1 eV lower (about 14% of a typical barrier) in 24, and that much higher in 11. Only 10 of the lower ones were converged saddles that lead to the products, and those were at most 0.5 eV lower.", "As a test of the program alone, VASP made r²SCAN+rVV10 single points on the same structures for 1099 steps of smaller fragments without spin. Its barriers differed from our DFT code's by a mean 0.004 eV (0.6% of their mean size), and by at most 0.03."], "outcome": "The top is a saddle that was converged on DFT's forces, with a negative curvature along its mode. DFT relaxations from its two sides gave the structures before and after it. Those could stop at 0.05 eV/Å, so either may be a shelf and no true minimum. It's the highest point of a path of several stages, not all of which DFT followed.", "top_above_the_reactants_eV": {"rev-vdW-DF2": 1.37, "r²SCAN+rVV10": 1.28, "optB88-vdW": 1.52, "RPBE": 1.46, "range": "0.24 eV, 17% of their mean size (0.24 eV without RPBE)"}, "reaction_energy_eV": {"rev-vdW-DF2": -0.31, "r²SCAN+rVV10": -0.47, "optB88-vdW": -0.25, "RPBE": -0.43, "range": "0.22 eV, 60% of their mean size (0.22 eV without RPBE)", "signs": "agree"}, "rates": {"about": "By transition-state theory, at kT/h over the highest in free energy of the top and the two sides, with no tunnelling, diffusion or count of equivalent paths. Where two fragments meet, a constant is per site, and is to be multiplied by both coverages. The adsorbate's atoms vibrate harmonically on a rigid slab, with imaginary modes and those under 50 cm⁻¹ raised to that, which understates the entropy of what is loosely bound.", "°C": [200, 300, 400], "forward": {"rev-vdW-DF2_zero_point_change_to_the_top_eV": 0.04, "rev-vdW-DF2_prefactor_over_the_top_at_300_°C_per_s": "6.2e+12", "log10_rate_constant_per_s": {"rev-vdW-DF2": [-2.2, 0.4, 2.3], "r²SCAN+rVV10": [-1.3, 1.2, 2.9], "optB88-vdW": [-3.8, -0.9, 1.1], "RPBE": [-3.2, -0.4, 1.5], "range": [2.5, 2.1, 1.8], "range_without_RPBE": [2.5, 2.1, 1.8]}}, "backward": {"rev-vdW-DF2_zero_point_change_to_the_top_eV": -0.05, "rev-vdW-DF2_prefactor_over_the_top_at_300_°C_per_s": "1.9e+10", "log10_rate_constant_per_s": {"rev-vdW-DF2": [-7.0, -4.0, -2.0], "r²SCAN+rVV10": [-7.8, -4.7, -2.5], "optB88-vdW": [-8.0, -4.9, -2.6], "RPBE": [-9.3, -5.9, -3.6], "range": [2.3, 1.9, 1.6], "range_without_RPBE": [1.0, 0.9, 0.6]}}}, "in_rev-vdW-DF2": {"apart": {"Ru(CH3)F4*": "Ru to 4 Al; F to 1 Al (×4)", "H*": "H to 1 Al", "RuF4*": "Ru to 4 Al and 1 Ru; F to 1 Al (×4)", "CH4*": "no bond to the slab"}, "along_the_path": {"before": {"eV_against_the_top_on_the_structures_mesh": -0.05, "parting_Ru1–C2_Å": 2.14, "forming_C2–H10_Å": 1.94, "bonded": "Ru to 4 Al; F to 1 Al (×3); H to 1 Al"}, "top": {"eV_against_the_top_on_the_structures_mesh": 0.0, "parting_Ru1–C2_Å": 2.2, "forming_C2–H10_Å": 1.57, "bonded": "Ru to 4 Al; F to 1 Al (×3); H to 1 Al"}, "after": {"eV_against_the_top_on_the_structures_mesh": -0.14, "parting_Ru1–C2_Å": 2.44, "forming_C2–H10_Å": 1.19, "bonded": "Ru to 4 Al; F to 1 Al (×3)"}}, "at_the_top": {"bonds_to_the_slab_Å": {"Ru1–Al(s)": [2.67, 2.82, 2.83, 3.08], "F6–Al(s)": [1.8], "F7–Al(s)": [1.75], "F8–Al(s)": [1.79], "H10–Al(s)": [1.88]}, "own_bonds_Å": {"Ru1–C2": 2.2, "Ru1–F6": 2.11, "Ru1–F7": 2.18, "Ru1–F8": 2.12, "Ru1–F9": 1.96, "Ru1–H10": 1.61}, "bader_charge_e": -2.5, "bader_charges_e": {"Ru1": 0.82, "C2": -0.12, "F6": -0.81, "F7": -0.84, "F8": -0.82, "F9": -0.61}, "work_function_eV": {"clean": 3.36, "with_it": 5.0}, "largest_move_of_a_slab_atom_Å": 0.18, "wavenumbers_cm-1": "471i 61 69 76 85 111 131 161 177 205 214 291 319 361 363 440 448 499 514 531 698 876 952 1231 1391 1403 2025 2929 3033 3097", "structure_Å": "Ru1 0.00 0.00 2.01; C2 0.02 -1.84 3.21; H3 0.66 -1.54 4.05; H4 -1.04 -1.80 3.48; H5 0.28 -2.85 2.86; F6 2.02 0.61 1.97; F7 -0.44 2.13 1.84; F8 -2.10 -0.28 1.96; F9 -0.11 0.60 3.87; H10 0.71 -1.44 1.86; Al(s) -0.49 2.38 0.11; Al(s) 2.03 0.67 0.18; Al(s) -2.15 -0.16 0.17; Al(s) 0.33 -1.78 0.05"}}, "run_times": ["a search for a fragment's poses with the learned potential PET-MAD (93 atoms): 651 s on 16 vCPUs (AMD EPYC).", "a search for a step's saddles with the learned potential PET-MAD (94 atoms): 3,907 s on 16 vCPUs (Intel Xeon).", "rev-vdW-DF2 search for a saddle and its ends in our DFT code, with the learned potential PET-MAD choosing the steps (94 atoms): 6,476 s on 16 vCPUs (AMD EPYC).", "rev-vdW-DF2 relaxation of a slab in our DFT code (84 atoms): 28 s on 16 vCPUs (AMD EPYC).", "rev-vdW-DF2 single point on a slab in our DFT code, with a search for lower electronic states, 3 runs (84 to 94 atoms): 19 to 412 s each on 16 vCPUs (AMD EPYC).", "r²SCAN+rVV10 single point on a slab in our DFT code, with a search for lower electronic states, 2 runs (84 to 94 atoms): 89 to 433 s each on 16 vCPUs (AMD EPYC, Intel Xeon).", "optB88-vdW single point on a slab in our DFT code, with a search for lower electronic states, 2 runs (84 to 94 atoms): 42 to 46 s each on 16 vCPUs (AMD EPYC).", "RPBE single point on a slab in our DFT code, with a search for lower electronic states, 2 runs (84 to 94 atoms): 21 to 38 s each on 16 vCPUs (AMD EPYC).", "searches for saddles and their ends with a learned potential, and not DFT (94 atoms): 23 s on one shared H100.", "rev-vdW-DF2 force constants of an adsorbate by finite differences in our DFT code, 2 runs (94 atoms): 543 to 603 s each on 16 vCPUs (AMD EPYC)."]}